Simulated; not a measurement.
{"formula": "Mg6SeS5", "space_group": "C2/m", "property": "self-trapping of a carrier as a small polaron", "of": {"carrier": "hole"}, "method": {"name": "r²SCAN supercell at one k-point, searched from several distortions in PBEsol, with the carrier's self-interaction avoided by taking its energy from an orbital of the distorted, neutral cell and its forces from a run with a twentieth of it, and corrected for the cell's size", "program": "VASP 6.6.1, with our DFT code for the permittivities, and pydefect 0.10.1 for the correction", "known_error": "In 34 cases in oxides and halides, of which only three were free holes, it agreed with measurement on whether a carrier traps itself."}, "notes": ["A starting distortion around a single atom was calculated for S and Se, and for no other element.", "Only a few of the crystal's bonds and sites were distorted, so a trap elsewhere isn't ruled out.", "The remaining notes are on the crystal's structure and ground state.", "The gap in r²SCAN is typically 20 to 30% too narrow, by our tests."], "structure": {"cell": {"a": 6.43, "b": 11.138, "c": 6.428, "beta": 109.47}, "sites": [["Mg", "4i", 0.2568, 0, 0.7463], ["Mg", "8j", 0.245, 0.3293, 0.7475], ["Se", "2a", 0, 0, 0], ["S", "2d", 0, 0.5, 0.5], ["S", "4g", 0, 0.3336, 0], ["S", "4h", 0, 0.1667, 0.5]], "relaxed_in": "r²SCAN", "starting_structure": "a calculated one from the Alexandria database"}, "values": {"trapping_energy_eV": 0.0}, "ground_state": {"method": "r²SCAN", "program": "our DFT code", "energy_above_hull_meV_per_atom": 9, "magnetic_order": "none"}, "notes_on_the_results": {"notes": ["The supercell has 48 atoms, and its images lie 9.8 Å apart. In that cell, at one mean-value k-point, away from Γ, VASP relaxed six starting distortions with PBEsol, in which none bound the hole, and then the likeliest that hadn't stayed localised with r²SCAN. In r²SCAN, at that k-point, the undistorted cell's highest filled orbital is 65% on S and 32% on Se, counting only what lies within spheres about the atoms.", "No self-trapped hole was found. Held on a pair of S that were 3.71 Å apart, it costs 0.7 eV more than a free one in PBEsol. From the likeliest other starting structure it spread too far to count as localised in both functionals, even when the forces that it exerts on the atoms were artificially increased. So the trapping energy is given as 0. A large polaron, wider than the cell, isn't ruled out."]}, "run_times": {"this_property": ["Our DFT code, r²SCAN single point (12 atoms, 36 k-points): 8 s on 4 vCPUs (AMD EPYC).", "Our DFT code, r²SCAN DFPT Γ-point phonons, permittivity and Born charges with their ground state (12 atoms, 36 k-points, further k-points of its own for the field's response): 37 s on 16 vCPUs (AMD EPYC).", "pydefect, finite-size charge corrections, 5 runs: 2 s each on 4 vCPUs, summing to 10 s."]}}